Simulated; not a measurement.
{"formula": "VRh2Zn", "space_group": "P4/mmm", "property": "Bader charges", "method": {"name": "r²SCAN, with Bader's analysis of the density", "program": "our DFT code", "known_error": "In our tests on over 100 crystals, our DFT code's and VASP's mean charges of an element differed by 0.01 e in the median, and by about 0.3 e at most, in perchlorates, where our DFT code's match a calculation with all the electrons."}, "notes": ["A Bader charge is not an oxidation state: in a salt it's usually smaller, and in an alloy it also counts how the atoms share the space.", "Our own script averages the atoms' charges, and gives any maximum of the density on a bond between two like atoms of a non-metal or metalloid to those atoms.", "Electrons between the atoms, as in an electride, count as an atom's unless the density has a maximum there.", "The remaining notes are on the crystal's structure and ground state.", "r²SCAN can give a metal moments that are too large, or that the real one lacks, and can choose the wrong order."], "caution": "The crystal's structure or ground state is in some doubt; see the notes after the results.", "structure": {"cell": {"a": 4.121, "c": 3.175}, "sites": [["V", "1a", 0, 0, 0], ["Rh", "2e", 0, 0.5, 0.5], ["Zn", "1c", 0.5, 0.5, 0]], "relaxed_in": "r²SCAN", "starting_structure": "a calculated one from the Open Quantum Materials Database"}, "values": {"mean_charges_e": {"V": 1.23, "Rh": -0.79, "Zn": 0.34}, "mean_basin_volumes_Å3": {"V": 9.4, "Rh": 16.9, "Zn": 10.8}}, "ground_state": {"method": "r²SCAN", "program": "our DFT code", "energy_above_hull_meV_per_atom": 60, "magnetic_order": "ferromagnetic", "kind_of_order_is_decided_in_this_method": false}, "notes_on_the_results": {"notes": ["The remaining notes are on the crystal's structure and ground state.", "Another structure of this formula, one from Alexandria in space group P4/mmm too but with its atoms arranged differently, lies 40 meV per atom below the crystal.", "The magnetic order is undecided, since the lowest states are too close to rank with confidence."]}, "run_times": {"this_property": ["Our DFT code, r²SCAN single point with Bader charges (4 atoms, 3,888 k-points, spin-polarised): 89 s on 4 vCPUs (Intel Xeon)."]}}